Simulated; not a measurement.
{"formula": "MgHfN2", "space_group": "I4_1/amd", "property": "band gap under pressure", "method": {"name": "r²SCAN, from cells of slightly less and more volume with the shape and atoms relaxed, at 0 K", "program": "dft", "known_error": "In our tests of r²SCAN on nine mostly stiff crystals without moments, the gap's dE/d ln V was on average 1.0 eV from the measured one and its dE/dP 7 meV per GPa, though a soft crystal's error per GPa can be many times that."}, "notes": ["The slopes leave out spin–orbit coupling, which can change them.", "The remaining notes are on the crystal's structure and ground state.", "The gap in r²SCAN is typically 20 to 30% too narrow, by our tests."], "values": {"gap_slope_with_pressure_meV_per_GPa": -13.1, "gap_slope_with_log_volume_eV": 2.64, "least_direct_gap_slope_with_log_volume_eV": 2.64, "hydrostatic_bulk_modulus_GPa": 201}, "structure": {"origin_choice": 2, "cell": {"a": 4.418, "c": 9.143}, "sites": [["Mg", "4a", 0, 0.75, 0.125], ["Hf", "4b", 0, 0.25, 0.375], ["N", "8e", 0, 0.25, 0.1353]], "relaxed_in": "r²SCAN", "starting_structure": "a calculated one from the Open Quantum Materials Database"}, "ground_state": {"method": "r²SCAN", "program": "dft", "energy_above_hull_meV_per_atom": 0, "band_gap_eV": 1.19, "band_gap_with_spin_orbit_eV": 1.13, "magnetic_order": "none"}, "notes_on_the_results": {"notes": ["With 2% less and more volume (steps of 0.02 in ln V), and the shape and atoms relaxed, the pressure changes by +4.20 and −3.82 GPa, which is a bulk modulus of 201 GPa. Each 1% of volume changes a by 0.24% and c by 0.52%.", "The r²SCAN gap changes by −54 meV when squeezed and by +52 meV when stretched, so dE/d ln V is 2.64 eV and dE/dP is −13.1 meV per GPa.", "The gap stays direct, so the least direct gap has nearly the same slope."]}, "run_times": {"this_property": ["r²SCAN relaxation in a fixed cell, 5 runs (8 atoms, 400 k-points): from 7 s (1 step) to 15 s (3 steps) on 4 vCPUs (AMD EPYC), summing to 51 s.", "r²SCAN single point with band energies, 3 runs (8 atoms, bands at 39 k-points): from 3 s (5×5×5 k-mesh) to 5 s (128 k-points) on 4 vCPUs (AMD EPYC), summing to 12 s.", "Together these used 4.2 vCPU-minutes."]}}